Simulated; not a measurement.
{"formula": "TlMnSeF2", "space_group": "P4/mmm", "property": "orbital make-up of the electronic states", "method": {"name": "r²SCAN, with Löwdin's projections of the states", "program": "our DFT code", "known_error": "In our tests on 61 crystals, our DFT code and VASP agreed within 0.05 eV on a centre and 1 point on a share nine times in ten, but another choice of orbitals often changes a share by 10 to 60% of itself, and typically moves a centre by 0.1 eV, or by 0.3 for an early metal's d and 0.7 for a metal's p."}, "notes": ["Our DFT code projects the states on free atoms' orbitals, made orthogonal by Löwdin's method, and our own script averages over energy, so counts and shares are approximate.", "A shell's centre is the mean energy of the middle 80% of its filled states, over all its element's atoms, and its marks are the means around their 10% and 90% points. Its count includes its share of the bonds, so a formally empty shell has one too.", "What a shell has below the lowest energy that is counted, as in the 2s bands of N, O and F, is left out, so its count can be short.", "Energies are from the Fermi level, and states are counted down to −12 eV, or −17 for Tl 6s. A shell may have gaps between its marks, so its centre is a mean and needn't be a level. Weight in a distant band can pull a mark far out, and the centre too.", "Densities of states are of both spins, and are converged to about 5%, except beside narrow peaks and in dips. Those at the Fermi level are averaged over about 0.1 eV, so beside a steep edge they take in its tail.", "The rest of the states lies in shells that aren't named, such as most elements' outer s, or in no orbital, as between the atoms. Most metals' empty p shells aren't projected on, so their neighbours' counts and shares take in part of that weight.", "These states are calculated without spin–orbit coupling, which would split Se 4p and Tl 6p.", "The remaining notes are on the crystal's structure and ground state.", "Without a U, r²SCAN can turn an insulating oxide or halide with moments into a metal.", "r²SCAN can give a metal moments that are too large, or that the real one lacks, and can choose the wrong order."], "caution": "The crystal's structure or ground state is in some doubt; see the notes after the results.", "structure": {"cell": {"a": 4.097, "c": 5.506}, "sites": [["Tl", "1a", 0, 0, 0], ["Mn", "1d", 0.5, 0.5, 0.5], ["Se", "1c", 0.5, 0.5, 0], ["F", "2e", 0, 0.5, 0.5]], "relaxed_in": "r²SCAN", "starting_structure": "a calculated one from the Alexandria database"}, "values": {"filled_shells": {"Tl 6s": {"electrons_per_atom": 1.7, "centre_eV": -5.38, "lower_mark_eV": -7.8, "upper_mark_eV": -1.2}, "Tl 6p": {"electrons_per_atom": 0.8, "centre_eV": -3.5, "lower_mark_eV": -6.8, "upper_mark_eV": -1.1}, "Mn 3d": {"electrons_per_atom": 5.1, "centre_eV": -2.69, "lower_mark_eV": -5.8, "upper_mark_eV": -1.0}, "Se 4p": {"electrons_per_atom": 4.5, "centre_eV": -3.06, "lower_mark_eV": -6.2, "upper_mark_eV": -1.0}, "F 2p": {"electrons_per_atom": 5.7, "centre_eV": -5.3, "lower_mark_eV": -6.8, "upper_mark_eV": -3.6}}, "states_at_the_fermi_level_per_eV_per_atom": 0.22, "mean_states_per_eV_per_atom_in_ranges_from_the_fermi_level": {"−1.5 to 0 eV": 0.31, "−0.3 to 0 eV": 0.23, "0 to 0.3 eV": 0.25, "0 to 1.5 eV": 0.13}, "shares_at_the_fermi_level_percent": {"Se 4p": 35, "Mn 3d": 26, "Tl 6s": 18, "F 2p": 11, "Tl 6p": 6, "the rest": 4}, "states_at_the_fermi_level_per_eV_per_atom_of_its_element": {"Tl 6s": 0.2, "Tl 6p": 0.062, "Mn 3d": 0.28, "Se 4p": 0.37, "F 2p": 0.06}}, "ground_state": {"method": "r²SCAN", "program": "our DFT code", "energy_above_hull_meV_per_atom": 97, "magnetic_order": "antiferromagnetic"}, "notes_on_the_results": {"notes": ["Within 1.5 eV of the Fermi level the density of states, per eV and atom and averaged over about 0.1 eV, is highest (0.44) at −1.30 eV. Within 1.5 eV of the Fermi level it is lowest (0.009) at the upper end of that range.", "The remaining notes are on the crystal's structure and ground state.", "Against the structure on which the magnetic orders were first compared, the lowest one's relaxation strains the crystal by up to 1.9%."]}, "run_times": {"this_property": ["Our DFT code, r²SCAN single point with density of states (10 atoms, 324 k-points, 1,536-point k-mesh for the density of states, spin-polarised): 55 s on 16 vCPUs (Intel Xeon)."]}}